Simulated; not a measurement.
{"formula": "Bi2Se3", "space_group": "R-3m", "property": "a dopant's or impurity's charge states, levels and formation energy", "of": {"defect": "Zr on Bi's site"}, "series": ["Guests on Bi's site in Bi2Se3 (R-3m)", "Zr on Bi's site in different crystals"], "results": {"r²SCAN+rVV10": {"method": {"name": "r²SCAN+rVV10 supercell at one k-point, searched from several starting structures in PBEsol, corrected for its size, and set against HSE06's band edges, with the energies of the states that are stable or nearly so from a larger supercell of 95 atoms at four k-points", "program": "VASP 6.6.1 for the supercells and the alignment of the band edges, and our DFT code for the host's permittivities, gap in HSE06 and competing phases, with our own scripts for the search, the relaxations and the size correction", "known_error": "As it's run here, against 33 measured levels of 4d and 5d metals on a site (21 in Si or Ge), this method was 0.18 eV off on average, or 14% of the gap (35% at worst), and mostly too high, where guessing mid-gap is 26% off. Any that it didn't find in the gap (5) count as at its edge. That passed our mark. As it's run here, 16 levels of single donors were 0.12 eV from measured ones on average, or 39% of their mean depth. It gave no value for 4 more, which may be the harder ones. For impurities of all sorts it missed our pass mark in Ge, since it lacked over a fifth of the levels and it often mistook the change from one guest to another: 29 levels were 24% of the gap off on average, and mostly too high. The tests of the method as it's run here weren't blind: the calculation, and our rules for which values count, were refined after results on those cases had been seen, though nothing was fitted to them. With earlier builds and no larger supercell, a blind test missed our pass mark on 20 donors, whose depths were 0.15 eV from measured ones on average (75% of the mean depth). Formation energies were checked only for 8 interstitial 3d metals in Si, and were 0.43 eV (16%) from measured ones on average, and mostly too low.", "formation_energies": "They are VASP's, all lowered by 0.02 eV, which is our DFT code's difference from it on single points at a charge of +1, each with its own elements. That is because VASP's PAW files here are lighter."}, "values": {"host_band_gap_in_HSE06_eV": 0.81, "stable_charges": [1, 0], "further_charges_may_be_stable": true, "transition_levels": [{"charges": "+1/0", "rests_on": "a hydrogen-like model with r²SCAN's band mass", "above_valence_band_eV": 0.81, "below_conduction_band_eV": 0.0, "kind": "shallow donor"}], "formation_energy_with_fermi_level_at_valence_band_top_eV": {"+1": -0.34, "0": 0.47}, "formation_energy_with_fermi_level_in_mid_gap_eV": 0.07, "growth_for_these_energies": {"favours_the_defect": "most", "chemical_potentials_from_elements_at_0_K_eV": {"Zr": -3.26, "Bi": 0.0}, "in_equilibrium_with": ["elemental Bi", "solid ZrSe₂ from the Materials Project"]}}, "bader_charges": {"method": "Bader's partition of r²SCAN+rVV10's density in our DFT code, on VASP's structures and spins, in units of e. They are usually much smaller than formal charges.", "by_the_cell's_charge": {"+1": {"guest": 2.03, "atom_that_it_replaces": 1.11, "nearest_neighbours": [{"element": "Se", "count": 6, "mean_charge": -0.88, "in_the_perfect_crystal": -0.78}]}}}, "second_code": {"method": "Our DFT code repeated the stable states in r²SCAN+rVV10 as single points on VASP's structures and spins, with its own PAW files and its own energies of the elements. It then searched each for a lower electronic state, with the spin free and the atoms held. The structures, the band edges, any change in a larger supercell and any hydrogen-like estimate are taken from the first calculation, so those aren't checked.", "formation_energy_from_the_elements_in_mid_gap": {"VASP_eV": -3.17, "dft_eV": -3.2, "difference_as_percent": -0.7}, "search_by_charge": {"+1": "It found no state more than 0.05 eV lower."}}}, "HSE06": {"method": {"name": "HSE06 supercell at one k-point, with the atoms relaxed from where r²SCAN+rVV10 left them after a search in PBEsol, and corrected for its size, with r²SCAN+rVV10's changes of energy in a larger supercell of 95 atoms at four k-points", "program": "Our DFT code, after the semilocal runs in VASP 6.6.1, with our own scripts for the search, the relaxations and the size correction", "known_error": "As it's run here, against 33 measured levels of 4d and 5d metals on a site (21 in Si or Ge), this method was 0.12 eV off on average, or 10% of the gap (32% at worst), and mostly too high, where guessing mid-gap is 26% off. Any that it didn't find in the gap (6) count as at its edge. That passed our mark. As it's run here, 19 levels of single donors were 0.10 eV from measured ones on average, or 32% of their mean depth. It gave no value for 1 more, which may be the harder ones. For impurities of all sorts it missed our pass mark in Ge, since it lacked over a fifth of the levels and it often mistook the change from one guest to another: 30 levels were 24% of the gap off on average, and mostly too high. The tests of the method as it's run here weren't blind: the calculation, and our rules for which values count, were refined after results on those cases had been seen, though nothing was fitted to them. With an earlier build of VASP, no larger supercell and the atoms held, a blind test missed our pass mark on 20 donors, whose depths were 0.13 eV from measured ones on average (59% of the mean depth)."}, "values": {"host_band_gap_eV": 0.84, "stable_charges": [1, 0], "further_charges_may_be_stable": true, "transition_levels": [{"charges": "+1/0", "rests_on": "a hydrogen-like model with r²SCAN's band mass", "above_valence_band_eV": 0.84, "below_conduction_band_eV": 0.0, "kind": "shallow donor"}]}}, "DD-RSH-CAM": {"method": {"name": "DD-RSH-CAM supercell at one k-point, with the atoms relaxed from where r²SCAN+rVV10 left them after a search in PBEsol, and corrected for its size, with r²SCAN+rVV10's changes of energy in a larger supercell of 95 atoms at four k-points", "program": "Our DFT code, after the semilocal runs in VASP 6.6.1, with our own scripts for the search, the relaxations and the size correction", "known_error": "As it's run here, against 31 measured levels of 4d and 5d metals on a site (21 in Si or Ge), this method was 0.17 eV off on average, or 13% of the gap (32% at worst), and mostly too high, where guessing mid-gap is 25% off. Any that it didn't find in the gap (6) count as at its edge. That passed our mark. It gave no value for 2 more. As it's run here, 20 levels of single donors were 0.15 eV from measured ones on average, or 50% of their mean depth, and mostly too deep. For impurities of all sorts it missed our pass mark in Ge, since it lacked over a fifth of the levels and it often mistook the change from one guest to another: 30 levels were 23% of the gap off on average, and mostly too high. The tests of the method as it's run here weren't blind: the calculation, and our rules for which values count, were refined after results on those cases had been seen, though nothing was fitted to them. With an earlier build of VASP, no larger supercell and the atoms held, a blind test missed our pass mark on 17 donors, whose depths were 0.19 eV from measured ones on average (79% of the mean depth)."}, "values": {"host_band_gap_eV": 0.75, "stable_charges": [1, 0], "further_charges_may_be_stable": true, "transition_levels": [{"charges": "+1/0", "rests_on": "a hydrogen-like model with r²SCAN's band mass", "above_valence_band_eV": 0.75, "below_conduction_band_eV": 0.0, "kind": "shallow donor"}]}}}, "agreement": "The functionals r²SCAN+rVV10, HSE06 and DD-RSH-CAM agree that this defect can turn positive (a donor level), and that it is stable at a charge of +1 and 0. A level counts here however deep it is, and needn't dope the crystal. Further charges may be stable in each. The one level that can be compared is (+1/0): r²SCAN+rVV10, HSE06 and DD-RSH-CAM make it shallow by the same hydrogen-like model, and differ by under 1% of the gap. These results aren't independent: the hybrids start from r²SCAN+rVV10's structures and spins, or from each other's, and try no other charge, and r²SCAN+rVV10 takes HSE06's band edges.", "formation_energy_from_the_elements_in_mid_gap": {"about": "The guest comes from its element at 0 K, and any atom that it replaces returns to its own, so no compound limits their chemical potentials. The Fermi level is in the middle of HSE06's gap, and each method has its own lowest charge there. The elements have r²SCAN's structures and magnetic orders in each method, but for weak moments and moves worth under 0.05 eV, and any change that r²SCAN found in a larger supercell is added in each. Unless it's noted otherwise, the r²SCAN and rev-vdW-DF2 values are VASP's, shifted by our DFT code's difference from it on single points in r²SCAN. The HSE06 value comes from the same code and supercells as its levels, with no dispersion forces. The rev-vdW-DF2 value comes from single points in VASP on r²SCAN's structures and spins, at each charge within 0.5 eV of the lowest in r²SCAN. HSE06's and rev-vdW-DF2's formation energies haven't been checked against measurements. HSE06's value rests on elemental Zr, and a hybrid is poorly suited to a metal with partly filled d bands.", "r²SCAN+rVV10": {"program": "VASP, shifted towards our DFT code", "charge": 1, "energy_eV": -3.2}, "HSE06": {"program": "our DFT code", "charge": 1, "energy_eV": -3.41, "by_charge_with_fermi_level_at_valence_band_top_eV": {"+1": -3.83}}, "rev-vdW-DF2": {"program": "VASP, shifted towards our DFT code", "charge": 1, "energy_eV": -2.8}, "agreement": {"on_the_sign": "they agree", "spread_eV": 0.61, "spread_as_percent_of_the_mean_size": 19}}, "explaining_quantities": {"about": "These are for the first supercell, and the charges that came out stable, except those whose energy is only an estimate. Each functional relaxes from the last one's structure, and stops once it's predicted to gain under 8 meV more (16 in r²SCAN, after its first step), so distances may be a few hundredths of an Å off its own minimum, or still the last one's. One k-point can split bonds that should be equal, by as much as 6% for a soft centre in a narrow gap, and so a splitting of that size doesn't show a real distortion. A guest's move off its site may be false too. Orbitals are Kohn–Sham ones at the supercell's one k-point, which misses the band edges, and count from that functional's own valence-band top with no correction for the cell's charge, so they aren't transition levels. The nearest atoms needn't all be bonded.", "host_band_edges_on_r²SCAN+rVV10's_structure_with_the_mean_potentials_aligned": {"r²SCAN+rVV10": {"valence_band_top_eV": 0.0, "conduction_band_bottom_eV": 0.59}, "HSE06": {"valence_band_top_eV": -0.17, "conduction_band_bottom_eV": 0.64}}, "host_static_permittivity_in_r²SCAN_principal_values": [14.5, 81.7, 81.7], "r²SCAN+rVV10": {"moments_and_shares": "within VASP's atomic spheres", "nearest_atoms_of_the_replaced_atom_Å": {"Se": [2.84, 2.85, 2.86, 3.07, 3.07, 3.07]}, "by_charge": {"+1": {"nearest_atoms_Å": {"Se": [2.69, 2.69, 2.7, 2.79, 2.79, 2.79]}, "guest_off_its_site_Å": 0.15, "largest_move_of_a_host_atom_Å": 0.25, "the_cell's_moment_μB": 0, "highest_filled_orbital": {"eV": -0.34, "percent_on_the_guest": 1}, "lowest_empty_orbital": {"eV": 1.13, "percent_on_the_guest": 4}}}}, "HSE06": {"moments_and_shares": "Hirshfeld's and Voronoi's, in our DFT code", "nearest_atoms_of_the_replaced_atom_Å": {"Se": [2.84, 2.84, 2.85, 3.06, 3.06, 3.07]}, "by_charge": {"+1": {"nearest_atoms_Å": {"Se": [2.68, 2.68, 2.68, 2.75, 2.76, 2.76]}, "guest_off_its_site_Å": 0.18, "largest_move_of_a_host_atom_Å": 0.27, "the_cell's_moment_μB": 0, "highest_filled_orbital": {"eV": -0.34, "percent_on_the_guest": 1}, "lowest_empty_orbital": {"eV": 1.4, "percent_on_the_guest": 2}}}}, "DD-RSH-CAM": {"moments_and_shares": "Hirshfeld's and Voronoi's, in our DFT code", "nearest_atoms_of_the_replaced_atom_Å": {"Se": [2.84, 2.84, 2.85, 3.07, 3.07, 3.07]}, "by_charge": {"+1": {"nearest_atoms_Å": {"Se": [2.68, 2.68, 2.68, 2.76, 2.76, 2.76]}, "guest_off_its_site_Å": 0.18, "largest_move_of_a_host_atom_Å": 0.28, "the_cell's_moment_μB": 0, "highest_filled_orbital": {"eV": -0.37, "percent_on_the_guest": 1}, "lowest_empty_orbital": {"eV": 1.3, "percent_on_the_guest": 2}}}}}, "structure": {"host": {"relaxed_in": "r²SCAN+rVV10", "relaxed_by": "our DFT code", "cell": {"a": 4.145, "c": 29.28}, "sites": [["Bi", "6c", 0, 0, 0.3994], ["Se", "3a", 0, 0, 0], ["Se", "6c", 0, 0, 0.2143]], "starting_structure": "a measured one from the Crystallography Open Database"}, "defect_in_r²SCAN+rVV10": {"supercell_vectors_Å": [[-10.362, 3.589, 0.0], [-4.145, -4.786, -9.76], [-6.217, -5.982, 9.76]], "the_16_nearest_atoms_from_the_guest_by_charge_Å": {"+1": [["Se", 0.01, 2.2, 1.55], ["Se", -1.9, -1.1, 1.56], ["Se", 1.9, -1.1, 1.56], ["Se", 0.0, -2.24, -1.67], ["Se", -1.93, 1.12, -1.68], ["Se", 1.93, 1.12, -1.68], ["Bi", -2.07, 3.57, 0.14], ["Bi", 2.09, 3.57, 0.14], ["Bi", 4.14, 0.01, 0.16], ["Bi", -2.06, -3.59, 0.16], ["Bi", -4.15, 0.01, 0.15], ["Bi", 2.06, -3.6, 0.16], ["Bi", 2.07, -1.21, -3.73], ["Bi", -2.09, -1.21, -3.74], ["Bi", 0.0, 2.4, -3.74], ["Se", 2.06, 1.18, 4.48]]}}}, "notes": {"on all the methods": ["Charges from +1 to −1 were calculated, in a supercell of 50 atoms whose images lie 11.0 Å apart. There, at one mean-value k-point, away from Γ, VASP relaxed 16 defect structures with PBEsol, and then, with r²SCAN+rVV10, the best at each charge that the defect held. A relaxation stops, often at its first step in the second functional, once it is predicted to gain under 4 meV more in the first or 8 meV in the second (16 after its first step), and that gain is counted. One that runs out of steps may have up to 50 meV left. The size correction (after Kumagai and Oba) uses a static permittivity of 15 to 82 by axis. Of the structures in PBEsol, 4 began from random distortions, at a charge of +1. Where PBEsol left other forms near the best there, the lowest few were relaxed in r²SCAN+rVV10 too. That stage found no clearly lower state that is counted.", "Only the nearest neighbours are listed, so longer bonds may be left out.", "Every value leaves out spin–orbit coupling, which in r²SCAN+rVV10 narrows the host's gap by 0.55 eV (91%).", "The host was relaxed with its symmetry kept. On a coarser k-mesh that both codes took, VASP's gap with the supercell's PAW files differs from our DFT code's in HSE06 by +0.001 eV (+0.1%), and in DD-RSH-CAM by +0.022 eV (+3.0%).", "DD-RSH-CAM's share of exact exchange comes from the electronic permittivity in r²SCAN, and wasn't made self-consistent. Fitted to the screening in the random-phase approximation on r²SCAN's bands, its inverse range is 1.19 Å⁻¹.", "Spin–orbit coupling closes the host's gap in r²SCAN, or nearly does, and may invert its bands, so that gap's change may understate how far the edges move.", "The search can still miss a lower structure. In 91 settled defects of a random sample, twelve further random starting structures at each charge that they held lowered the least energy at some Fermi level by over 0.1 eV in 11, in r²SCAN's first supercell. The median of those falls was 0.4 eV (17% of the gap), and the largest 1.9 eV. Counting unstable charges too, 27 of 424 states fell by over 0.1 eV. This record's values include no such further random structures.", "To scale any error here, 0.1 eV is 12% of this crystal's gap in HSE06. The tests and other runs of ours that the methods' notes cite mostly used earlier builds of the programs."], "on r²SCAN+rVV10": ["Aligned by the mean electrostatic potential, HSE06's valence-band top lies 0.17 eV below r²SCAN+rVV10's, and its conduction-band bottom 0.05 eV above r²SCAN+rVV10's, whose gap is 0.59 eV with the supercell's settings. Unless it is said below, a deep level stays put while those edges move, so its depth changes by that edge's shift.", "With r²SCAN+rVV10, VASP also relaxed the states that are stable or nearly so in a larger supercell, of 95 atoms whose images lie 14.3 Å apart, and corrected them likewise. That changed their energies by +0.18 eV at +1. In that cell they and the perfect crystal were last relaxed with four k-points in place of one, which by itself changed their energies by up to 0.18 eV. The results include those changes, while the structures are the first cell's. Any other charge takes the change of the nearest one that was repeated. Counting from the valence-band top, the first cell alone gave (+1/0) shallow, under 0.01 eV from the conduction-band bottom by a hydrogen-like model. A still larger cell might move the formation energy by up to as much again, either way.", "The level (+1/0) is shallow: no deeper state of its electron was found by a search that began in PBEsol, and a hydrogen-like model with a calculated band mass of 0.17 free-electron masses binds it by under 0.01 eV.", "At a charge of +1, it has 6 Se at 2.69 to 2.79 Å, where Bi had 6 Se at 2.85 to 3.08 Å.", "Where Zr has a partly filled d or f shell, its levels are less sure, since r²SCAN misplaces such a shell. At a charge of −1 the extra electrons spread widely from each of the search's usual starting structures that settled in PBEsol, whose conduction band lies too low. So four distorted starting structures were relaxed again at a k-point where that band lies 0.31 eV higher. None gave a settled structure with those electrons localised in the gap. A DX centre isn't ruled out.", "With the Fermi level less than 0.34 eV above the valence-band top its energy is below zero, so it would form until it had pushed the Fermi level back.", "The chemical potentials rest on energies at 0 K in r²SCAN+rVV10, by our DFT code, of the elements, the host and any competing phases, each relaxed within its symmetry and searched for lower magnetic states in small cells. Those phases were picked from lists of known and predicted crystals by earlier calculations and learned potentials' estimates, so one may have been missed. Unmeasured cells that seem to be only the host with a little of the guest weren't counted."], "on HSE06": ["Our DFT code then relaxed the perfect cell and two of the defect's structures in HSE06, on the same lattice but without dispersion forces. The perfect cell's atoms moved by up to 0.03 Å, which gained 0.04 eV, and the defect's structures were given the same moves beforehand. The valence-band top and the gap of 0.84 eV are HSE06's by our DFT code for the crystal's own cell, whose atoms were relaxed likewise, but on a k-mesh and with its symmetry kept. That widened the gap by 0.03 eV.", "At each structure's end our DFT code searched for a lower electronic state, with the net spin free. The atoms were held in that search, so it can miss a state that is lower only once they have moved. For the states that count it found none more than 0.03 eV lower.", "With r²SCAN+rVV10, VASP also relaxed the states that are stable or nearly so in a larger supercell, of 95 atoms whose images lie 14.3 Å apart, and corrected them likewise. That changed their energies by +0.18 eV at +1. In that cell they and the perfect crystal were last relaxed with four k-points in place of one, which by itself changed their energies by up to 0.18 eV. HSE06 wasn't run in that cell, and its energies at those charges are given the same changes. Any other charge takes the change of the nearest one that was repeated.", "As the Fermi level rises through the gap, the defect's charge goes from +1 to 0. (+1/0) is shallow: no deeper state of its electron was found, and a hydrogen-like model with a calculated band mass of 0.17 free-electron masses binds it by under 0.01 eV. No negative state was found to be stable in the gap.", "Counting from the valence-band top, the study from r²SCAN+rVV10's energies, in HSE06's gap of 0.81 eV on r²SCAN's structure, has (+1/0) shallow, under 0.01 eV from the conduction-band bottom by a hydrogen-like model.", "At a charge of +1, it has 6 Se at 2.68 to 2.76 Å, where Bi had 6 Se at 2.84 to 3.07 Å.", "In HSE06 some of the charge is in a band at a charge of 0, so that state is left out.", "The defect's own relaxation in HSE06 gained 0.02 eV at +1.", "Where Zr has a partly filled d or f shell, its levels are less sure, since its starting structures and spins come from semilocal functionals, and a hybrid too can misplace such a shell. At a charge of −1 the extra electrons spread widely from each of the search's usual starting structures that settled in PBEsol, whose conduction band lies too low. So four distorted starting structures were relaxed again at a k-point where that band lies 0.31 eV higher. None gave a settled structure with those electrons localised in the gap. A DX centre isn't ruled out.", "These further numbers aren't settled. A state at a charge of 0 isn't counted, since some of the charge is in a band. If it is counted, then by HSE06's own states, at +1 and 0, (+1/0) lies 0.43 eV inside the conduction band. The energy of so spread an electron depends on the cell. At its one k-point, the perfect crystal's lowest empty level lies 0.55 eV above the conduction-band bottom, and the electron gains up to 0.09 eV by exchange with itself.", "A shallow level's depth isn't the hybrid's own, since the model takes the mass and permittivity that the study in r²SCAN used."], "on DD-RSH-CAM": ["Our DFT code then relaxed the perfect cell and two of the defect's structures in DD-RSH-CAM, on the same lattice but without dispersion forces. The perfect cell's atoms moved by up to 0.01 Å, which gained 0.01 eV, and the defect's structures were given the same moves beforehand. The valence-band top and the gap of 0.75 eV are DD-RSH-CAM's by our DFT code for the crystal's own cell, whose atoms were relaxed likewise, but on a k-mesh and with its symmetry kept. That widened the gap by 0.02 eV. DD-RSH-CAM's share of exact exchange falls from 100% at short range to 6% at long range, which is the inverse of the crystal's electronic permittivity, and is half way between at 0.4 Å.", "At each structure's end our DFT code searched for a lower electronic state, with the net spin free. The atoms were held in that search, so it can miss a state that is lower only once they have moved. For the states that count it found none more than 0.03 eV lower.", "With r²SCAN+rVV10, VASP also relaxed the states that are stable or nearly so in a larger supercell, of 95 atoms whose images lie 14.3 Å apart, and corrected them likewise. That changed their energies by +0.18 eV at +1. In that cell they and the perfect crystal were last relaxed with four k-points in place of one, which by itself changed their energies by up to 0.18 eV. DD-RSH-CAM wasn't run in that cell, and its energies at those charges are given the same changes. Any other charge takes the change of the nearest one that was repeated.", "As the Fermi level rises through the gap, the defect's charge goes from +1 to 0. (+1/0) is shallow: no deeper state of its electron was found, and a hydrogen-like model with a calculated band mass of 0.17 free-electron masses binds it by under 0.01 eV. No negative state was found to be stable in the gap.", "Counting from the valence-band top, the study from r²SCAN+rVV10's energies, in HSE06's gap of 0.8 eV, has (+1/0) shallow, under 0.01 eV from the conduction-band bottom by a hydrogen-like model.", "At a charge of +1, it has 6 Se at 2.68 to 2.76 Å, where Bi had 6 Se at 2.85 to 3.08 Å.", "In DD-RSH-CAM some of the charge is in a band at a charge of 0, so that state is left out.", "The defect's own relaxation in DD-RSH-CAM gained 0.02 eV at +1.", "Where Zr has a partly filled d or f shell, its levels are less sure, since its starting structures and spins come from semilocal functionals, and a hybrid too can misplace such a shell. At a charge of −1 the extra electrons spread widely from each of the search's usual starting structures that settled in PBEsol, whose conduction band lies too low. So four distorted starting structures were relaxed again at a k-point where that band lies 0.31 eV higher. None gave a settled structure with those electrons localised in the gap. A DX centre isn't ruled out.", "These further numbers aren't settled. A state at a charge of 0 isn't counted, since some of the charge is in a band. If it is counted, then by DD-RSH-CAM's own states, at +1 and 0, (+1/0) lies 0.41 eV inside the conduction band. The energy of so spread an electron depends on the cell. At its one k-point, the perfect crystal's lowest empty level lies 0.55 eV above the conduction-band bottom, and the electron gains up to 0.11 eV by exchange with itself.", "A shallow level's depth isn't the hybrid's own, since the model takes the mass and permittivity that the study in r²SCAN used."]}, "run_times": ["HSE06 single point, with a search for lower states, in our DFT code (50 atoms): 181 s on 8 vCPUs (AMD EPYC).", "HSE06 relaxation, with a search for lower states, in our DFT code, 3 runs (50 atoms): 203 to 1,361 s each on 8 vCPUs (AMD EPYC, Intel Xeon).", "HSE06 band edges of the host in our DFT code (5 atoms): 5 s on 16 vCPUs (AMD EPYC).", "HSE06 relaxation of the host's own cell in our DFT code (5 atoms): 45 s on 8 vCPUs (Intel Xeon).", "HSE06 band edges of the host in our DFT code (5 atoms): 14 s on 8 vCPUs (AMD EPYC).", "DD-RSH-CAM single point, with a search for lower states, in our DFT code (50 atoms): 342 s on 8 vCPUs (AMD EPYC).", "DD-RSH-CAM relaxation, with a search for lower states, in our DFT code, 3 runs (50 atoms): 187 to 829 s each on 8 vCPUs (AMD EPYC, Intel Xeon).", "DD-RSH-CAM band edges of the host in our DFT code, 2 runs (5 atoms): 8 to 17 s each on 16 vCPUs (AMD EPYC, Intel Xeon).", "DD-RSH-CAM relaxation of the host's own cell in our DFT code (5 atoms): 32 s on 8 vCPUs (AMD EPYC).", "HSE06 single point of a reference in our DFT code, 2 runs (2 atoms): 16 to 18 s each on 8 vCPUs (AMD EPYC).", "r²SCAN+rVV10 single point, with a search for lower states, in our DFT code, 2 runs (50 atoms): 154 to 162 s each on 8 vCPUs (Intel Xeon).", "r²SCAN+rVV10 single point of a reference in our DFT code, 2 runs (2 atoms): 14 to 15 s each on 8 vCPUs (Intel Xeon)."]}